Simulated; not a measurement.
{"formula": "BaYAgSe3", "space_group": "Cmcm", "property": "point defect", "of": {"defect": "Ba on Ag's site"}, "method": {"name": "r²SCAN+rVV10 supercell at one k-point, searched from several starting structures in PBEsol, corrected for its size, and set against HSE06's band edges", "program": "VASP 6.6.1, with our DFT code for the band edges and the permittivity, and pydefect 0.10.1 for the correction", "known_error": "This sort of defect wasn't checked systematically, but donors' levels deeper than 0.1 eV were 0.4 eV from measured ones on average, and anion vacancies' 0.6 eV; formation energies were 0.5 eV off for Schottky and Frenkel pairs, nearly all in halides, and a like calculation of neutral oxygen vacancies was 0.8 eV off."}, "notes": ["Charges from +1 to −1 were calculated, in a supercell of 48 atoms whose images lie 9.5 Å apart. There, at one mean-value k-point, away from Γ, VASP relaxed eight defect structures with PBEsol, and then, with r²SCAN+rVV10, the best at each charge that the defect held. A relaxation stops, often at its first step in the second functional, once it is predicted to gain under 4 meV more in the first or 8 meV in the second, and that gain is counted. One that runs out of steps may have up to 50 meV left. The size correction (after Kumagai and Oba) uses a static permittivity of 12.8 to 16.5 by axis.", "Only the nearest neighbours are listed, so longer bonds may be left out.", "The remaining notes are on the crystal's structure and ground state.", "r²SCAN+rVV10 puts Cu's and Ag's filled d levels too high, so such a compound's gap is typically 0.6 to 1.1 eV too narrow, and can close."], "caution": "Some of these results are doubtful; see the notes after them.", "structure": {"cell": {"a": 4.253, "b": 14.098, "c": 10.678}, "sites": [["Ag", "4c", 0, 0.4682, 0.25], ["Ba", "4c", 0, 0.7503, 0.25], ["Y", "4a", 0, 0, 0], ["Se", "4c", 0, 0.0787, 0.25], ["Se", "8f", 0, 0.3629, 0.0494]], "relaxed_in": "r²SCAN+rVV10", "starting_structure": "a measured one from the Crystallography Open Database"}, "values": {"host_band_gap_eV": 2.07, "stable_charges": [1, 0], "transition_levels": [{"charges": "+1/0", "above_valence_band_eV": 2.03, "below_conduction_band_eV": 0.04, "kind": "shallow donor"}], "formation_energy_with_fermi_level_at_valence_band_top_eV": {"+1": 3.3, "0": 5.34}, "formation_energy_with_fermi_level_in_mid_gap_eV": 4.34, "growth_for_these_energies": {"favours_the_defect": "most", "chemical_potentials_from_elements_at_0_K_eV": {"Ba": -4.05, "Ag": 0.0}, "in_equilibrium_with": ["elemental Ag", "solid BaSe from the Materials Project", "solid BaY₂Se₄ from the Materials Project"]}, "opposite_growth": {"chemical_potentials_from_elements_at_0_K_eV": {"Ba": -5.11, "Ag": -0.16}, "in_equilibrium_with": ["solid BaY₂Se₄ from the Materials Project", "solid AgSe₂ (structure by analogy)", "solid Ag₂Se from the Materials Project"], "adds_to_formation_energy_eV": 0.9}}, "ground_state": {"method": "r²SCAN+rVV10", "program": "our DFT code", "energy_above_hull_meV_per_atom": 0, "magnetic_order": "none"}, "notes_on_the_results": {"notes": ["Aligned by the mean electrostatic potential, HSE06's valence-band top lies 0.32 eV below r²SCAN+rVV10's, and its conduction-band bottom 0.15 eV above r²SCAN+rVV10's, whose gap is 1.60 eV with the supercell's settings. Unless it is said below, a deep level stays put while those edges move, so its depth changes by that edge's shift.", "The level (+1/0) is shallow: no deeper state of its electron was found by a search that began in PBEsol, and a hydrogen-like model with a calculated band mass of 0.67 free-electron masses binds it by roughly 0.04 eV.", "At a charge of +1, it has 4 Se at 2.85 to 2.94 Å, where Ag had 4 Se at 2.61 to 2.64 Å.", "At a charge of −1 the extra electrons spread widely from each of the search's usual starting structures that settled in PBEsol, whose conduction band lies too low. So four distorted starting structures were relaxed again at a k-point where that band lies 0.45 eV higher. None gave a settled structure with those electrons localised in the gap. A DX centre isn't ruled out."]}, "run_times": {"this_property": ["Our DFT code, r²SCAN single point, 2 runs (12 atoms): 15 s (48 k-points) and 25 s (144 k-points) on 4 vCPUs (AMD EPYC).", "Our DFT code, r²SCAN single point with band energies (12 atoms, 48 k-points, bands at 52 k-points): 10 s on 16 vCPUs (AMD EPYC).", "Our DFT code, r²SCAN single point with band energies, 2 runs (12 atoms): 11 s (48 k-points, bands at 8 k-points) and 13 s (81 k-points, bands at 4 k-points) on 4 vCPUs (AMD EPYC).", "Our DFT code, HSE06 single point (12 atoms, 48 k-points): 1.8 min on 16 vCPUs (AMD EPYC).", "Our DFT code, r²SCAN DFPT Γ-point phonons, permittivity and Born charges with their ground state (12 atoms, 81 k-points, further k-points of its own for the field's response): 76 s on 16 vCPUs (AMD EPYC).", "pydefect, finite-size charge corrections, 7 runs: 2 s each on 4 vCPUs (Intel Xeon), summing to 14 s.", "Its runs, timed or not, include those on the perfect crystal, and any on an element, but not those behind its hull of competing phases."]}}